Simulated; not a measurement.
{"formula": "TlPbO2Br", "space_group": "P2_1/m", "property": "Bader charges", "method": {"name": "r²SCAN+rVV10, with Bader's analysis of the density", "program": "our DFT code", "known_error": "In our tests on over 100 crystals, our DFT code's and VASP's mean charges of an element differed by 0.01 e in the median, and by about 0.3 e at most, in perchlorates, where our DFT code's match a calculation with all the electrons."}, "notes": ["Sites are numbered by element in the order of the structure's list, and are given only where an element's atoms differ by 0.05 e or more.", "A Bader charge is not an oxidation state: in a salt it's usually smaller, and in an alloy it also counts how the atoms share the space.", "Our own script averages the atoms' charges, and gives any maximum of the density on a bond between two like atoms of a non-metal or metalloid to those atoms.", "The values leave out spin–orbit coupling.", "The remaining notes are on the crystal's structure and ground state.", "The gap in r²SCAN+rVV10 is typically 20 to 30% too narrow, by our tests."], "caution": "The crystal's structure or ground state is in some doubt; see the notes after the results.", "structure": {"cell": {"a": 6.376, "b": 4.119, "c": 8.141, "beta": 79.85}, "sites": [["Tl", "2e", 0.1312, 0.25, 0.114], ["Pb", "2e", 0.2053, 0.25, 0.5817], ["Br", "2e", 0.5233, 0.25, 0.1816], ["O", "2e", 0.0179, 0.25, 0.8718], ["O", "2e", 0.981, 0.25, 0.3805]], "relaxed_in": "r²SCAN+rVV10", "starting_structure": "a calculated one from the Alexandria database"}, "values": {"mean_charges_e": {"Tl": 1.47, "Pb": 1.32, "Br": -0.53, "O": -1.13}, "charges_of_unlike_sites_e": {"O1": -1.09, "O2": -1.18}, "mean_basin_volumes_Å3": {"Tl": 18.3, "Pb": 25.5, "Br": 33.8, "O": 13.9}}, "ground_state": {"method": "r²SCAN+rVV10", "program": "our DFT code", "energy_above_hull_meV_per_atom": 41, "magnetic_order": "none"}, "notes_on_the_results": {"notes": ["The remaining notes are on the crystal's structure and ground state.", "The crystal's relaxation moved far from the starting structure."]}, "run_times": {"this_property": ["Our DFT code, r²SCAN+rVV10 single point with Bader charges (10 atoms, 180 k-points): 49 s on 4 vCPUs (Intel Xeon)."]}}